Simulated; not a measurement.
{"formula": "Cs2CoO3", "space_group": "Cmce", "property": "magnetic ground state among collinear orders", "method": {"name": "r²SCAN+U (U = 2.3 eV on Co)", "program": "dft", "known_error": "On oxides and halides with a U in our tests, it told rightly whether a magnet has a net moment or is an antiferromagnet in 158 of 184, missed measured ordered moments by 0.3 μB on average, and gave an order to 10 of 11 that really have none. Its competing phases and elements may have used one too. Put on one zero, their energies agreed within 0.13 meV per atom in nine of ten, but about one magnetic run in fifty ended in another state."}, "notes": ["The moments are spins alone, and a site's is that within a sphere whose radius is about 0.4 of its atom's shortest bond.", "A label such as O2 counts that element's sites, in the structure's order.", "In our tests on oxides, the gap in r²SCAN with a U missed measured ones by 0.5 eV on average, and was about as often too wide as too narrow."], "caution": "Some of these results are doubtful; see the notes after them.", "values": {"magnetic_order": "antiferromagnetic", "kind_of_order_is_decided_in_this_method": true, "net_moment_μB_per_formula_unit": 0.0, "site_moments_μB": {"Co": [2.84, -2.84], "O2": [0.48, -0.48], "O3": [0.48, -0.48]}, "list_of_orders": [{"order": "the ground state's order (spins opposed in all of the Co–Co pairs at 3.63 Å, none at 5.71 Å and none at 6.61 Å)", "energy_meV_per_magnetic_atom": -267}, {"order": "spins opposed in all of the Co–Co pairs at 3.63 Å, none at 5.71 Å and all at 6.61 Å", "energy_meV_per_magnetic_atom": -267}, {"order": "spins opposed in all of the Co–Co pairs at 3.63 Å, all at 5.71 Å and all at 6.61 Å", "energy_meV_per_magnetic_atom": -267}, {"order": "spins opposed in none of the Co–Co pairs at 3.63 Å, all at 5.71 Å and none at 6.61 Å", "energy_meV_per_magnetic_atom": -0.1}, {"order": "parallel spins", "energy_meV_per_magnetic_atom": 0}]}, "structure": {"cell": {"a": 5.995, "b": 12.58, "c": 13.794}, "sites": [["Cs", "8f", 0, 0.0562, 0.1395], ["Cs", "8f", 0, 0.1377, 0.574], ["Co", "8f", 0, 0.2396, 0.3239], ["O", "8e", 0.25, 0.2659, 0.25], ["O", "8f", 0, 0.1044, 0.3563], ["O", "8f", 0, 0.1767, 0.9252]], "relaxed_in": "r²SCAN+U (U = 2.3 eV on Co)", "starting_structure": "a calculated one from the Materials Project"}, "ground_state": {"method": "r²SCAN+U", "program": "dft", "energy_above_hull_meV_per_atom": 0}, "notes_on_the_results": {"notes": ["By their coarse meshes of k-points, the list's energies can be several meV off.", "Spins are opposed in all of the Co–Co pairs at 3.63 Å. The spins form (011) layers 1.4 to 3.3 Å apart, two up and two down. The pairs that O bridges at over 140° are Co–O–Co at 3.63 Å (159°), all opposed.", "This is the lowest state found from 19 collinear starts. The list's distances and energies, per Co, are from rougher runs with fewer k-points, on one structure close to the final one. With the two compared states relaxed and with the full k-points, this state lies 243 meV per Co below parallel spins. The list leaves out further states, from +0.1 up."]}}